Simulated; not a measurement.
{"material": "amorphous Al₅₀Si₅₀ oxynitride with 6% N", "nominal_atomic_percent": {"Al": 18.53, "N": 3.78, "O": 59.17, "Si": 18.53}, "how_its_cells_were_made": "The learned potential PET-MAD-S 1.6 cooled 6 melts of about 99 atoms (starting temperature 3800 to 4100 K) at 84 to 90 K/ps, with its pressure corrected to DFT's, to 45% of their starting temperature, and then to 300 K in a few ps. VASP, in r²SCAN+rVV10 without spin, then relaxed each glass's atoms and volume at 0 K. Springs kept the hot anions from pairing. So fast a quench leaves more disorder than a real glass has, and the composition may really crystallise or unmix.", "cell": "Number 6 of 6. One cell's values scatter about the glass's.", "atoms_in_the_cell": {"Al": 19, "N": 3, "O": 60, "Si": 18}, "structure": {"method": "A learned potential's quench, last relaxed in r²SCAN+rVV10 by our DFT code.", "cubic_cell_side_angstrom": 10.849, "positions_angstrom": {"Al": [[3.54, 2.83, 6.64], [6.34, 3.42, 3.32], [8.86, 9.98, 3.62], [10.72, 8.15, 1.66], [10.33, 1.28, 3.07], [8.71, 7.71, 10.54], [8.49, 4.64, 9.12], [9.52, 1.9, 10.03], [6.57, 3.61, 10.49], [4.24, 7.35, 3.48], [1.11, 3.43, 2.13], [9.22, 10.39, 0.56], [0.85, 7.58, 6.88], [5.47, 4.89, 7.59], [8.51, 6.86, 3.07], [0.83, 6.05, 4.0], [1.35, 0.58, 0.91], [2.92, 6.0, 6.02], [3.47, 4.8, 2.83]], "N": [[3.35, 4.6, 7.08], [5.54, 7.99, 4.5], [8.4, 3.28, 10.34]], "O": [[7.83, 4.15, 2.82], [5.36, 3.14, 7.13], [7.86, 6.59, 4.66], [6.7, 4.58, 8.82], [10.61, 1.85, 8.68], [7.02, 6.87, 2.13], [7.81, 9.06, 0.59], [1.11, 6.23, 5.76], [10.2, 3.02, 3.24], [5.9, 0.82, 6.37], [2.79, 7.91, 9.69], [6.25, 1.54, 8.92], [1.01, 7.61, 3.05], [2.17, 2.23, 7.51], [4.79, 10.59, 4.33], [10.19, 0.08, 4.46], [2.77, 1.31, 0.22], [7.62, 7.58, 9.21], [3.43, 3.54, 9.69], [5.16, 8.37, 8.31], [1.67, 4.67, 3.25], [4.3, 5.95, 8.89], [8.03, 2.27, 7.13], [9.54, 6.65, 1.45], [5.74, 5.97, 6.29], [9.13, 0.24, 2.24], [10.59, 0.76, 0.2], [6.11, 5.09, 0.45], [7.39, 9.96, 4.43], [10.09, 8.86, 0.14], [5.48, 7.8, 0.35], [9.35, 4.53, 7.64], [9.42, 8.47, 2.99], [5.93, 9.63, 2.29], [7.22, 8.08, 6.66], [0.8, 6.82, 0.32], [1.14, 9.74, 1.77], [3.4, 8.69, 2.79], [4.87, 4.14, 3.53], [9.43, 5.96, 10.02], [0.78, 0.26, 6.7], [5.79, 10.4, 10.62], [2.86, 7.44, 7.15], [0.01, 8.75, 5.95], [8.6, 3.81, 5.21], [5.25, 2.62, 0.4], [8.29, 0.51, 10.23], [7.16, 10.02, 8.36], [0.41, 7.63, 8.54], [10.62, 2.61, 6.26], [1.07, 1.61, 2.33], [3.83, 2.0, 5.17], [4.35, 6.24, 2.05], [3.24, 6.19, 4.33], [6.33, 1.88, 4.01], [9.96, 5.58, 3.65], [2.91, 3.6, 1.47], [0.14, 4.26, 0.89], [1.71, 9.93, 4.4], [1.7, 5.5, 9.22]], "Si": [[5.79, 6.42, 1.22], [5.93, 9.52, 3.92], [3.05, 4.76, 8.75], [9.19, 3.31, 6.62], [6.19, 9.19, 0.79], [1.39, 7.05, 9.65], [6.61, 7.12, 5.49], [5.19, 1.17, 4.92], [9.14, 4.15, 3.74], [6.81, 8.46, 8.14], [6.47, 1.94, 7.35], [3.65, 2.69, 0.26], [0.65, 1.76, 7.36], [3.85, 7.52, 8.52], [0.47, 10.19, 5.44], [1.92, 9.05, 3.07], [10.39, 5.64, 0.46], [6.83, 0.18, 9.57]]}}, "density": {"method": "The volume that VASP's r²SCAN+rVV10 gave after the learned potential's quench.", "known_error": "It was 4% from the measured density (root mean square) in 45 oxide glasses and dense films.", "g_per_cm3": 2.63}, "thermal_conductivity": {"method": "Calculated by the harmonic theory of Allen and Feldman, in r²SCAN+rVV10 without spin, by our plane-wave PAW DFT code. That relaxed the cell's atoms again at its volume, to 0.003 eV/Å, and found its force constants by perturbation theory, at 500 eV and Γ. They were interpolated to 4×4×4 wavevectors, with the long-ranged forces of the Born charges. A mode's diffusivity sums its couplings to the others by the heat flux, and we gave that sum's delta function a Gaussian's standard deviation of 1.5 meV, which is four spacings of the lower half of the modes. The modes have Bose–Einstein statistics, and the structure is frozen at every temperature. Anharmonicity, the long free paths of sound waves, any electrons' heat and a film's interfaces are left out.", "known_error": "It usually reads low, and it failed its check on films. For about 55 bulk oxide glasses at room temperature, it gave a median 0.8 of the measured value, and 0.65 to 1.1 for eight in ten. About a quarter of those were measured as diffusivities, which we multiplied by our own heat capacities. For 19 oxide and nitride films the median was 0.8 too, but that range was 0.5 to 1.6, and it predicted the changes between one laboratory's films no better than assuming none. In–Zn and In–Ga–Zn oxides read 0.45 to 0.75, and no oxide of Hf or Zr could be checked. Other temperatures are nearly unchecked, and the cold values can be much lower still, as Si₃N₄'s was at 100 K.", "at_300_k_w_per_m_k": 1.02, "along_x_y_and_z_at_300_k_w_per_m_k": [0.968, 1.05, 1.03], "by_temperature_w_per_m_k": {"100 K": 0.452, "150 K": 0.665, "200 K": 0.82, "250 K": 0.933, "300 K": 1.02, "400 K": 1.13, "500 K": 1.2, "600 K": 1.24}}, "dielectric_response": {"method": "Perturbation theory in r²SCAN+rVV10 by our DFT code, on a shifted 2×2×2 mesh, with the ions' part from the harmonic modes at Γ. One soft mode can dominate that part in a cell.", "known_error": "These weren't themselves checked against measurements. In 356 oxide cells both constants were a median 2% above those of a method in VASP, whose static constant erred by about 25% against measured oxides. That one was 1.6 to 1.8 times too high for five of nine films with much La or Zr, and only 0.4 to 0.6 of the four highest measured constants, those of Nb₂O₅, SrTa₂O₆, LaLuO₃ and a bismuth borate.", "electronic_dielectric_constant": 2.5, "static_dielectric_constant": 6.01, "mean_born_charges_e": {"Al": 2.69, "N": -1.97, "O": -1.7, "Si": 3.17}}, "run_times": ["r²SCAN+rVV10 relaxation, perturbation theory with a field and Allen–Feldman sums in our DFT code (100 atoms): 360 s on 16 vCPUs (AMD EPYC)."]}